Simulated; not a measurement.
{"formula": "Na3TaF8", "space_group": "C2/c", "property": "spin–orbit splittings at the band edges", "method": {"name": "r²SCAN with spin–orbit coupling", "program": "dft", "known_error": "In our tests on 11 semiconductors with no atom heavier than tellurium, r²SCAN's split-off energies were typically 5% under the measured ones (in Carrier and Wei, arXiv:cond-mat/0403409), while its gaps are usually too narrow, and its spin splittings have had only one test against measurement (Sakano et al., arXiv:1205.3005)."}, "notes": ["The bands, and so the gap, were made self-consistent with spin–orbit coupling, with no atom moved.", "The crystal has an inversion, which with time reversal keeps every level twofold, so no band's spins are split.", "Coordinates of k are in the reciprocal axes of the conventional cell.", "The remaining notes are on the crystal's structure and ground state.", "The gap of a halide in r²SCAN is typically 25 to 35% too narrow, by our tests."], "caution": "The crystal's structure or ground state is in some doubt; see the notes after the results.", "structure": {"cell": {"a": 11.506, "b": 5.336, "c": 11.084, "beta": 120.81}, "sites": [["Na", "4c", 0.25, 0.25, 0], ["Na", "8f", 0.1352, 0.2421, 0.6008], ["Ta", "4e", 0, 0.3164, 0.25], ["F", "8f", 0.0575, 0.4614, 0.9174], ["F", "8f", 0.062, 0.1276, 0.1387], ["F", "8f", 0.1563, 0.1102, 0.3909], ["F", "8f", 0.1676, 0.487, 0.7858]], "relaxed_in": "r²SCAN", "starting_structure": "a measured one from the Crystallography Open Database"}, "values": {"r²SCAN_gap_without_the_coupling_eV": 5.65, "r²SCAN_gap_with_the_coupling_eV": 5.64, "valence_top_at": "Γ", "conduction_bottom_at": "zone-boundary point k = (1, 0, 0)", "valence_spin_splitting_meV": 0, "valence_spin_splitting_coefficient_α_eV_Å": 0, "conduction_spin_splitting_meV": 0, "conduction_spin_splitting_coefficient_α_eV_Å": 0}, "ground_state": {"method": "r²SCAN", "program": "dft", "energy_above_hull_meV_per_atom": 0, "magnetic_order": "none"}, "notes_on_the_results": {"notes": ["Without the coupling, neither edge is a threefold level that lies clear of the other bands, so no split-off energy is given.", "The remaining notes are on the crystal's structure and ground state.", "Learned potentials relaxed some other structures of this formula and put them higher, and DFT didn't calculate them, so one may still be lower."]}, "run_times": {"this_property": ["r²SCAN+SOC single point with band energies (24 atoms, 50 k-points, with a search for the band edges over many further k-points): 22 s on 16 vCPUs (AMD EPYC)."]}}